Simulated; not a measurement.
{"formula": "BaCa2AgF8", "space_group": "P-1", "property": "band gap and magnetic moments under pressure", "method": {"name": "r²SCAN, from cells of slightly less and more volume with the shape and atoms relaxed, at 0 K", "program": "dft", "known_error": "In our tests of r²SCAN on nine mostly stiff crystals without moments, the gap's dE/d ln V was on average 1.0 eV from the measured one and its dE/dP 7 meV per GPa, though a soft crystal's error per GPa can be many times that, and those tests say nothing of a magnet's slopes."}, "notes": ["The remaining notes are on the crystal's structure and ground state.", "r²SCAN can choose the wrong magnetic order, or give one to a crystal that really has none."], "caution": "Some of these results are doubtful; see the notes after them.", "structure": {"cell": {"a": 4.028, "b": 5.762, "c": 7.907, "alpha": 86.18, "beta": 89.67, "gamma": 86.34}, "sites": [["Ag", "1a", 0, 0, 0], ["Ba", "1b", 0, 0, 0.5], ["Ca", "2i", 0.496, 0.4886, 0.7598], ["F", "2i", 0.0223, 0.3209, 0.2523], ["F", "2i", 0.0454, 0.2173, 0.7811], ["F", "2i", 0.4326, 0.7518, 0.9845], ["F", "2i", 0.5096, 0.7209, 0.4843]], "relaxed_in": "r²SCAN", "starting_structure": "a calculated one from the Alexandria database"}, "values": {"gap_slope_with_pressure_meV_per_GPa": 12.6, "gap_slope_with_log_volume_eV": -0.74, "least_direct_gap_slope_with_log_volume_eV": null, "log_moment_slope_with_log_volume": 0.09, "hydrostatic_bulk_modulus_GPa": 58.3}, "ground_state": {"method": "r²SCAN", "program": "dft", "energy_above_hull_meV_per_atom": 68, "band_gap_eV": 1.27, "magnetic_order": "ferromagnetic", "kind_of_order_is_decided_in_this_method": false}, "notes_on_the_results": {"notes": ["With 2% less and more volume (steps of 0.02 in ln V), and the shape and atoms relaxed, in the same magnetic order, the pressure changes by +1.27 and −1.06 GPa, which is a bulk modulus of 58.3 GPa. Each 1% of volume changes a by 0.36%, b by 0.27% and c by 0.37%, and the angles too.", "The r²SCAN gap changes by +15 meV when squeezed and by −15 meV when stretched, so dE/d ln V is −0.74 eV and dE/dP is 12.6 meV per GPa.", "The least direct gap changes by −68 meV when squeezed and by +86 meV when stretched. Those make no single slope. The squeezed side alone gives a dE/d ln V of 3.38 eV and the stretched side 4.28, and neither counts as a result.", "The integral of the spin density's size, which is 0.09 μB per atom, changes by −0.16% when squeezed and by +0.18% when stretched, so d ln m/d ln V is 0.09. The net moment doesn't change.", "A slope of under 1 eV in the volume is within the method's error, so even its sign is unsure.", "The remaining notes are on the crystal's structure and ground state.", "The magnetic order is undecided, since the lowest states are too close to rank with confidence.", "The gap depends on the order: in r²SCAN and on the same k-points, another state, with opposed spins and no net moment, has a gap that is 0.08 eV wider.", "Without a U, the gap in r²SCAN of a compound with moments on an open d shell can be several times too narrow."]}, "run_times": {"this_property": ["r²SCAN relaxation in a fixed cell, 11 runs (12 atoms, 210 k-points, spin-polarised): from 26 s (2 steps) to 44 s (5 steps) on 16 vCPUs (AMD EPYC), summing to 6.7 min.", "r²SCAN single point with band energies, 3 runs (12 atoms, 210 k-points, spin-polarised): from 20 s (bands at 91 k-points) to 25 s (bands at 113 k-points) on 16 vCPUs (AMD EPYC), summing to 68 s.", "Together these used 2.1 vCPU-hours."]}}